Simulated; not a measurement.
{"property": "adsorption energy", "adsorbate": "SiH2(NHtBu)2", "adsorbate_name": "bis(tert-butylamino)silane", "adsorbate_formula": "C8H22N2Si", "surface": "bare Ta(110)", "series": ["Adsorption of the disubstituted silanes, SiH2X2, on bare Ta(110), changing the group X", "Adsorption of SiH2(NHtBu)2 on the close-packed faces of bare metals, changing the metal"], "definition": "The energy of the slab with one adsorbate, less those of the relaxed clean slab and the free adsorbate, so that a negative one means binding. It has no zero-point, thermal or spin–orbit term.", "method": "Plane-wave PAW DFT, with a dipole correction and Gaussian smearing of 0.2 eV, extrapolated to none. r²SCAN+rVV10 relaxed the slabs at a cutoff of 570 eV with a shifted 3×3 mesh. rev-vdW-DF2 and vdW-DF2 each relaxed the lowest structure and its references again, with no search of its own (so a looser form may be lower in it) and with the slab scaled to its own lattice, at 510 eV (570 for vdW-DF2). The free adsorbate is in a box, at Γ with 0.01 eV of smearing, relaxed from a conformer that the learned potential OrbMol chose. The DFT code's cutoffs are the middle of a smooth edge, and its single points have its search for lower electronic states. The slab's runs have no spin.", "slab": "The slab was cut from the bulk crystal, with 4 atomic layers. The lowest 2 are held at the bulk's places. Its cell has 64 Ta, and one adsorbate on one side, which is 0.81 per nm².", "search": "The learned potential PET-MAD with D3 and another learned potential proposed poses from 240 starts and 48 further moves. DFT took a few steps in 12 trials, and went on to relax 5. The search was for the whole molecule, and didn't look for its reactions, whose products may lie much lower. Starts were put in contact, so a barrier may lie between the gas and a structure here.", "known_errors": "Against 16 measured energies of NH₃ and small organic molecules on Cu, Ag, Au and Pt, r²SCAN+rVV10 failed our check. It missed them by 0.22 eV on average (31% of their mean), always binding too strongly, and changes between like cases by 0.22 eV (42%). The other methods' errors in the energies were 11% in rev-vdW-DF2, 34% in vdW-DF2 and 55% in RPBE (4 cases). None of those adsorbates had Si. Against the RPA on its own structures, on Cu, Ru, Mo and TiN, r²SCAN+rVV10 bound molecules more strongly by 0.42 eV on average (44%, in 38 cases), and atoms and radicals by 0.45 eV (12%, in 17). rev-vdW-DF2 did so by 21% and 13%. In 70 random cases, two searches that were at least as thorough as this one differed by over 0.05 eV in five (by up to 1.2 eV, or about 50%), and in a sixth only one of them found a minimum with the molecule whole. So a lower structure is missed in a few per cent or more. In 25 cases, 1.3 to 2 times the area moved the energy by 0.02 eV on average (1%), and 0.19 at most. On ten metallic faces two more held layers moved CO's and O's energies by 0.06 eV on average (2%), and by 0.13 at most.", "adsorption_energy_eV": {"r²SCAN+rVV10": -3.53, "rev-vdW-DF2": -3.0, "vdW-DF2": -1.62}, "agreement": "The 3 functionals agree on the sign. They span 1.91 eV, or 54% of r²SCAN+rVV10's value.", "lower_product_from_another_start": {"about": "So in r²SCAN+rVV10 the whole adsorbate is at best metastable. The barrier to this wasn't calculated and may be high, and other products may lie lower.", "binding": "It is split into C8H21N2Si (bonded to the surface's Ta) and H (bonded to the surface's Ta). Within the adsorbate 1 Si–H bond opened.", "energy_from_the_same_zero_eV": {"r²SCAN+rVV10": -4.06, "rev-vdW-DF2": -3.45, "vdW-DF2": -2.26}}, "log10_of_the_desorption_rate_per_s": {"about": "Only an estimate, which takes the binding energy for the barrier. Its prefactor of 1e16 per second is assumed, and could be off by two or three powers of ten. Each 0.1 eV of error in the energy is about another, and r²SCAN+rVV10 mostly binds too strongly, so the true rate is probably higher, and may lie outside the range. A reaction may come first.", "150 °C": {"r²SCAN+rVV10": -26, "range_over_the_functionals": [-26, -3]}, "300 °C": {"r²SCAN+rVV10": -15, "range_over_the_functionals": [-15, 2]}}, "in_r²SCAN+rVV10": {"geometry": {"about": "A bond here is a distance within 0.4 Å of the sum of two covalent radii, or 0.3 Å with H.", "binding": "Its Si is bonded to 2 Ta of the surface; 2 of its H are each bonded to 1 Ta of the surface; 2 of its N are each bonded to 1 Ta of the surface.", "bonds_to_the_surface": {"adsorbate Si (which had bonds to 2 H and 2 N) to surface Ta": {"ang": [2.58, 2.58], "bond_index_ICOBI": [0.36, 0.36]}, "adsorbate H (which had bonds to 1 Si) to surface Ta": {"ang": [1.9, 1.9], "bond_index_ICOBI": [0.28, 0.28]}, "adsorbate N (which had bonds to 1 C, 1 H and 1 Si) to surface Ta": {"ang": [2.42, 2.42], "bond_index_ICOBI": [0.35, 0.35]}}, "height_of_its_lowest_Si_over_the_outermost_Ta_ang": 1.89, "its_most_changed_bonds_free_and_adsorbed_ang": {"Si–H": [[1.484, 1.644], [1.489, 1.645]], "Si–N": [[1.712, 1.822], [1.72, 1.823]], "C–N": [[1.468, 1.509], [1.469, 1.51]]}, "largest_move_in_the_slab_but_for_H_ang": {"Ta": 0.3}, "shortest_distance_to_its_periodic_images_ang": 3.92}, "parts_of_the_energy_eV": {"straining_the_slab": 0.61, "straining_the_adsorbate": 2.35, "between_its_periodic_images_without_the_slab": -0.02, "joining_the_two_in_those_shapes": -6.47}, "rVV10's_term_within_the_whole_eV": -0.91, "bader_charges_e": {"net_on_the_adsorbate's_atoms": -0.96, "at_its_closest_bonds_before_and_after": {"adsorbate Si (which had bonds to 2 H and 2 N)": [3.03, 1.95], "adsorbate H (which had bonds to 1 Si)": [-0.72, -0.68], "adsorbate N (which had bonds to 1 C, 1 H and 1 Si)": [-1.55, -1.5], "surface Ta": [-0.13, 0.23]}}, "dipole_of_the_free_adsorbate_debye": 1.26, "work_function_clean_and_covered_eV": [4.98, 3.41], "d_band_centre_of_the_clean_site_from_the_fermi_level_eV": {"Ta": 1.24}, "other_relaxed_structures": [{"binding": "Its Si is bonded to 2 Ta of the surface; 1 of its N is bonded to 1 Ta of the surface; 2 of its H are each bonded to 1 Ta of the surface.", "closest_bonds": ["adsorbate Si (which had bonds to 2 H and 2 N) to surface Ta, 2.64 Å", "adsorbate Si (which had bonds to 2 H and 2 N) to surface Ta, 2.64 Å"], "energy_from_the_same_zero_eV": -3.36}], "structure": {"about": "In Å, from the slab's nearest atom, with z along the outward normal.", "cell_ang": [[11.41, 0.0, 0.0], [-3.803, 10.757, 0.0], [0.0, 0.0, 31.0]], "adsorbate": ["Si -0.98 -1.40 1.94", "H -1.97 -2.72 1.90", "H 0.01 -0.09 1.90", "C -4.51 0.18 3.62", "C -3.22 -0.61 3.80", "C -3.54 -2.08 3.95", "C -2.49 -0.09 5.05", "N -2.31 -0.36 2.62", "H -5.12 0.11 4.52", "H -4.31 1.24 3.42", "H -5.09 -0.22 2.78", "H -2.64 -2.68 4.13", "H -4.21 -2.22 4.80", "H -4.03 -2.48 3.06", "H -3.10 -0.25 5.94", "H -2.30 0.98 4.96", "H -1.54 -0.60 5.19", "H -1.92 0.58 2.75", "C 2.58 -2.95 3.59", "C 1.26 -2.20 3.80", "C 1.54 -0.72 3.98", "C 0.56 -2.77 5.04", "N 0.35 -2.45 2.62", "H 2.41 -4.00 3.37", "H 3.14 -2.51 2.76", "H 3.20 -2.87 4.49", "H 2.21 -0.59 4.83", "H 2.02 -0.29 3.10", "H 0.63 -0.15 4.17", "H 0.41 -3.85 4.93", "H -0.41 -2.30 5.19", "H 1.17 -2.60 5.93", "H -0.04 -3.38 2.75"], "nearest_atoms_of_the_slab": ["Ta 0.00 0.00 0.00", "Ta -1.96 -2.81 0.00", "Ta 0.96 -2.76 0.30", "Ta -2.93 -0.04 0.30", "Ta 3.79 -2.77 0.01", "Ta -5.75 -0.03 0.01", "Ta -4.79 -2.74 -0.01", "Ta 2.83 -0.07 -0.01", "Ta -0.97 -5.44 0.00", "Ta -0.99 2.64 0.00", "Ta 1.89 -5.44 0.00", "Ta -3.85 2.63 0.00", "Ta -3.82 -5.42 0.03", "Ta 1.86 2.62 0.03"]}}, "as_the_other_functionals_relaxed_it": {"rev-vdW-DF2": {"lattice_longer_by_percent": 0.2, "bond_from_its_Si_to_Ta_ang": 2.59}, "vdW-DF2": {"lattice_longer_by_percent": 2.7, "binding": "Its Si is bonded to 4 Ta of the surface; 2 of its H are each bonded to 1 Ta of the surface; 2 of its N are each bonded to 1 Ta of the surface.", "bond_from_its_Si_to_Ta_ang": 2.66}}, "orbital_levels_from_the_vacuum_eV": {"about": "An empty level within 1.2 eV of the vacuum is left out.", "r²SCAN+rVV10": {"free_adsorbate": {"highest_filled": -5.37}}}, "runs_below": "They are those on the slab with its adsorbate, and any that ran out of memory. The references' had like inputs, and are left out with their warnings. The first steps were stopped after six on purpose, which the DFT code can call a failure.", "run_times": ["relaxations with a learned potential, and not DFT (97 atoms): 20 s on one shared H100.", "search for poses with the learned potential PET-MAD-S 1.6.0 and D3 (97 atoms): 1,455 s on 16 vCPUs (AMD EPYC).", "run in the DFT code that needed more memory, 16 runs: 156 to 841 s each on 8 vCPUs (AMD EPYC, Intel Xeon).", "r²SCAN+rVV10 first steps from several poses in the DFT code, 4 runs (97 atoms): 758 to 3,405 s each on 16 vCPUs (AMD EPYC, Intel Xeon).", "r²SCAN+rVV10 relaxation, 5 runs (97 atoms): 693 to 3,508 s each on 16 vCPUs (AMD EPYC, Intel Xeon).", "r²SCAN+rVV10 single point, 3 runs (97 atoms): 478 to 1,365 s each on 16 vCPUs (Intel Xeon).", "rev-vdW-DF2 relaxation, 2 runs (97 atoms): 622 to 810 s each on 16 vCPUs (AMD EPYC).", "rev-vdW-DF2 single point, 2 runs (97 atoms): 164 to 187 s each on 16 vCPUs (AMD EPYC, Intel Xeon).", "vdW-DF2 relaxation, 2 runs (97 atoms): 823 to 1,899 s each on 16 vCPUs (AMD EPYC).", "vdW-DF2 single point, 2 runs (97 atoms): 260 to 346 s each on 16 vCPUs (Intel Xeon)."]}